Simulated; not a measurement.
{"formula": "MgInAlTe4", "space_group": "I-4", "property": "refractive index and optical absorption", "method": {"name": "r²SCAN+rVV10 by independent particles, moved to HSE06's gap, without excitons, local fields, phonons or spin–orbit coupling", "program": "dft", "known_error": "In our tests on 54 crystals with direct gaps over 1.2 eV, it missed the refractive index measured below the gap by 3% on average, while Abbe numbers were about a quarter too high, and absorption near the edge was often only half the measured."}, "notes": ["The onsets share the error of HSE06's gap. In our tests on 150 semiconductors to which it gave 1 to 4 eV, HSE06 missed the measured gap by 0.3 eV on average, and was up to about 1 eV too narrow in ionic ones.", "The remaining notes are on the crystal's structure and ground state.", "The gap in r²SCAN+rVV10 is typically 20 to 30% too narrow, by our tests.", "With spin–orbit coupling a gap in r²SCAN+rVV10 is usually too narrow, so it needn't be nearer the real one than the gap without."], "caution": "Some of these results are doubtful; see the notes after them.", "structure": {"cell": {"a": 6.198, "c": 12.212}, "sites": [["Mg", "2a", 0, 0, 0], ["In", "2c", 0, 0.5, 0.25], ["Al", "2b", 0, 0, 0.5], ["Te", "8g", 0.2144, 0.2608, 0.6303]], "relaxed_in": "r²SCAN+rVV10", "starting_structure": "a calculated one, made by putting other elements into a structure from the Materials Project or the Crystallography Open Database and relaxing it with the learned potential PET-OMat"}, "values": {"refractive_index_at_long_wavelengths": 2.67, "electronic_permittivity": 7.14, "refractive_index_at_589_nm": 3.01, "refractive_index_at_589_nm_by_polarisation": {"across c": 3.03, "along c": 2.97}, "birefringence_at_long_wavelengths": 0.03, "birefringence_at_589_nm": 0.056, "abbe_number": null, "onset_of_direct_absorption_at_1_per_μm_eV": 2.41, "onset_above_band_gap_eV": 0.23, "onset_of_direct_absorption_at_10_per_μm_eV": 2.75, "direct_absorption_at_589_nm_per_μm": 0, "efficiency_of_an_ideal_solar_cell_0.5_μm_thick_by_direct_absorption_percent": 12.6}, "ground_state": {"method": "r²SCAN+rVV10", "program": "dft", "energy_above_hull_meV_per_atom": 0, "magnetic_order": "none"}, "notes_on_the_results": {"notes": ["Every transition is moved up by 0.38 eV, which makes the least direct gap 2.38 eV, as in HSE06. The band gap in HSE06 is 2.18 eV, and without phonons nothing is absorbed between the two.", "The transition across r²SCAN+rVV10's least direct gap, at Γ, is allowed: its Kane energy 2|p|²/m is 7.48 eV, as a mean over polarisations (8.2 across c and 6.0 along c). That is summed over the 3 transitions within about 0.03 eV of the lowest.", "The polarisations' onsets lie close together: their spread, from where one reaches 1 per μm to where all do, is 0.01 eV.", "Up to 9 eV, the mean ε₂, smoothed, has peaks of 6.6 at 3.1 eV and 13 at 5.0 eV.", "The mean index rises by 0.4499 from 656 to 486 nm, for an Abbe number of 4.5, which doesn't count, since the crystal absorbs at or near those wavelengths.", "Sunlight (AM1.5G) offers 10.9 mA/cm² above the band gap of 2.18 eV, of which a film 500 nm thick on a mirror, with no reflection at its front, absorbs 7.3 by direct transitions. With only the radiative loss of a perfect absorber with that gap, a film's efficiency would be 12.6%.", "Spin–orbit coupling, which is left out, narrows the least direct gap by 0.30 eV, and may move the onsets by as much. The absorption at 589 nm could then be much stronger."]}, "run_times": {"this_property": ["HSE06 single point with band energies (7 atoms, 4×4×4 k-mesh, bands at 2 k-points): 32 s on 16 vCPUs (AMD EPYC).", "r²SCAN+rVV10 single point with independent-particle optics, 2 runs (7 atoms, 75 k-points): 35 s (1 k-point for the optics, 15 empty bands) and 2.2 min (41 empty bands) on 4 vCPUs (AMD EPYC).", "Together these used 20 vCPU-minutes."]}}